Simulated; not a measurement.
{"formula": "CdZnSe2", "space_group": "P-4m2", "property": "point defect", "of": {"defect": "Dy on Cd's site"}, "method": {"name": "r²SCAN+rVV10 supercell at one k-point, searched from several starting structures in PBEsol, corrected for its size, and set against HSE06's band edges, with the 4f electrons of Dy held in the core, as many as Dy³⁺ has", "program": "VASP 6.6.1, with our DFT code for the band edges and the permittivity, and pydefect 0.10.1 for the correction", "known_error": "This sort of defect wasn't checked systematically, but donors' levels deeper than 0.1 eV were 0.4 eV from measured ones on average, and anion vacancies' 0.6 eV; any level at which the 4f shell of Dy gains or loses an electron is missing, and so is any charge that needs one; formation energies were 0.5 eV off for Schottky and Frenkel pairs, nearly all in halides, and a like calculation of neutral oxygen vacancies was 0.8 eV off."}, "notes": ["Charges from +1 to −1 were calculated, in a supercell of 48 atoms whose images lie 11.0 Å apart. There, at one mean-value k-point, away from Γ, VASP relaxed nine defect structures with PBEsol, and then, with r²SCAN+rVV10, the best at each charge that the defect held. A relaxation stops, often at its first step in the second functional, once it is predicted to gain under 4 meV more in the first or 8 meV in the second, and that gain is counted. One that runs out of steps may have up to 50 meV left. The size correction (after Kumagai and Oba) uses a static permittivity of 9.6 to 9.8 by axis.", "Only the nearest neighbours are listed, so longer bonds may be left out.", "The remaining notes are on the crystal's structure and ground state.", "The gap in r²SCAN+rVV10 is typically 20 to 30% too narrow, by our tests."], "caution": "Some of these results are doubtful; see the notes after them.", "structure": {"cell": {"a": 4.125, "c": 5.939}, "sites": [["Cd", "1a", 0, 0, 0], ["Zn", "1c", 0.5, 0.5, 0.5], ["Se", "2g", 0, 0.5, 0.2739]], "relaxed_in": "r²SCAN+rVV10", "starting_structure": "a calculated one from the Materials Project"}, "values": {"host_band_gap_eV": 1.84, "stable_charges": [1, 0], "transition_levels": [{"charges": "+1/0", "above_valence_band_eV": 1.82, "below_conduction_band_eV": 0.02, "kind": "shallow donor"}], "formation_energy_with_fermi_level_at_valence_band_top_eV": {"+1": -0.17, "0": 1.66}, "formation_energy_with_fermi_level_in_mid_gap_eV": 0.75, "growth_for_these_energies": {"favours_the_defect": "most", "chemical_potentials_from_elements_at_0_K_eV": {"Dy": -3.32, "Cd": 0.0}, "in_equilibrium_with": ["the phases into which the crystal would decompose, in its place", "elemental Cd", "solid ZnSe from the Materials Project", "solid Dy₂Se₃ from the Materials Project"]}}, "ground_state": {"method": "r²SCAN+rVV10", "program": "our DFT code", "energy_above_hull_meV_per_atom": 14, "magnetic_order": "none"}, "notes_on_the_results": {"notes": ["Aligned by the mean electrostatic potential, HSE06's valence-band top lies 0.29 eV below r²SCAN+rVV10's, and its conduction-band bottom 0.26 eV above r²SCAN+rVV10's, whose gap is 1.29 eV with the supercell's settings. Unless it is said below, a deep level stays put while those edges move, so its depth changes by that edge's shift.", "The level (+1/0) is shallow: no deeper state of its electron was found by a search that began in PBEsol, and a hydrogen-like model with a calculated band mass of 0.12 free-electron masses binds it by roughly 0.018 eV.", "At a charge of +1, it has 4 Se at 2.71 Å, where Cd had 4 Se at 2.63 Å.", "These energies put the crystal 14 meV per atom above its competing phases of other formulas, which is within the functional's error, so it is taken as level with them, which narrows the chemical potentials' range or fixes them.", "The 4f electrons of Dy are held in the core, so any band edge, level or trapping that they would bring is left out. At a charge of −1 the extra electrons spread widely from each of the search's usual starting structures that settled in PBEsol, whose conduction band lies too low. So four distorted starting structures were relaxed again at a k-point where that band lies 0.67 eV higher. The lowest structure that kept those electrons localised was relaxed in r²SCAN+rVV10 at the usual k-point, and kept them there too.", "With the Fermi level at the valence-band top, the formation energy is 4.85 eV at a charge of −1. By these runs that charge is never stable, and in a larger cell the defect may not keep it.", "With the Fermi level less than 0.17 eV above the valence-band top its energy is below zero, so it would form until it had pushed the Fermi level back.", "The remaining notes are on the crystal's structure and ground state.", "Another structure of this formula, one built by analogy in space group I-42d, lies 10 meV per atom below the crystal."]}, "run_times": {"this_property": ["Our DFT code, r²SCAN single point, 2 runs (4 atoms): 8 s (96 k-points) and 8 s (392 k-points) on 4 vCPUs (AMD EPYC).", "Our DFT code, r²SCAN single point with band energies, 3 runs (4 atoms): from 6 s (96 k-points, bands at 3 k-points) to 13 s (245 k-points, bands at 4 k-points) on 4 vCPUs, summing to 28 s.", "Our DFT code, HSE06 single point (4 atoms, 245 k-points): 20 s on 16 vCPUs (AMD EPYC).", "Our DFT code, r²SCAN DFPT Γ-point phonons, permittivity and Born charges with their ground state (4 atoms, 216 k-points, 1,000-point k-mesh for the density and further k-points of its own for the field's response): 3.3 min on 4 vCPUs (Intel Xeon).", "pydefect, finite-size charge corrections, 9 runs: 2 to 3 s each on 4 vCPUs (AMD EPYC), summing to 21 s.", "Its runs, timed or not, include those on the perfect crystal, and any on an element, but not those behind its hull of competing phases."]}}